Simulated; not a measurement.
{"formula": "K5NaI6", "space_group": "C2/m", "property": "spin–orbit splittings at the band edges", "method": {"name": "r²SCAN with spin–orbit coupling", "program": "dft", "known_error": "In our tests on 11 semiconductors with no atom heavier than tellurium, r²SCAN's split-off energies were typically 5% under the measured ones (in Carrier and Wei, arXiv:cond-mat/0403409), while its gaps are usually too narrow, and its spin splittings have had only one test against measurement (Sakano et al., arXiv:1205.3005)."}, "notes": ["The bands, and so the gap, were made self-consistent with spin–orbit coupling, with no atom moved.", "The crystal has an inversion, which with time reversal keeps every level twofold, so no band's spins are split.", "The remaining notes are on the crystal's structure and ground state.", "The gap of a halide in r²SCAN+rVV10 is typically 25 to 35% too narrow, by our tests.", "With spin–orbit coupling a gap in r²SCAN+rVV10 is usually too narrow, so it needn't be nearer the real one than the gap without."], "values": {"r²SCAN_gap_without_the_coupling_eV": 4.58, "r²SCAN_gap_with_the_coupling_eV": 4.27, "valence_top_at": "Γ", "conduction_bottom_at": "Γ", "valence_spin_splitting_meV": 0, "valence_spin_splitting_coefficient_α_eV_Å": 0, "conduction_spin_splitting_meV": 0, "conduction_spin_splitting_coefficient_α_eV_Å": 0}, "structure": {"cell": {"a": 8.468, "b": 14.659, "c": 8.459, "beta": 109.53}, "sites": [["K", "2a", 0, 0, 0], ["K", "4g", 0, 0.329, 0], ["K", "4h", 0, 0.1655, 0.5], ["Na", "2d", 0, 0.5, 0.5], ["I", "4i", 0.2627, 0, 0.7432], ["I", "8j", 0.2396, 0.3402, 0.7406]], "relaxed_in": "r²SCAN+rVV10", "starting_structure": "a calculated one from the Alexandria database"}, "ground_state": {"method": "r²SCAN+rVV10", "program": "dft", "energy_above_hull_meV_per_atom": 8, "magnetic_order": "none"}, "notes_on_the_results": {"notes": ["Without the coupling, the valence edge at Γ has three levels within 11 meV. With it, the second pair of levels there lies 6.0 meV lower than the first, and the third 375 meV lower. The closest fit to one threefold level has a split-off energy of 372 meV. That doesn't count as a value, since without the coupling another level lies 328 meV lower, and the coupling here may be strong enough to mingle the two.", "Without the coupling, the conduction edge isn't a threefold level that lies clear of the other bands, so it gets no split-off energy."]}, "run_times": {"this_property": ["r²SCAN single point (12 atoms, 3×3×3 k-mesh): 14 s on 4 vCPUs (Intel Xeon).", "r²SCAN single point (12 atoms, 100 k-points): 16 s on 16 vCPUs (Intel Xeon).", "r²SCAN single point with band energies (12 atoms, 3×3×3 k-mesh, bands at 75 k-points): 22 s on 16 vCPUs (Intel Xeon).", "r²SCAN single point with band energies (12 atoms, 3×3×3 k-mesh, bands at 5 k-points): 20 s on 4 vCPUs (Intel Xeon).", "r²SCAN+SOC single point with band energies (12 atoms, 3×3×3 k-mesh, with a search for the band edges over many further k-points): 19 s on 16 vCPUs (Intel Xeon).", "Together these used 17 vCPU-minutes."]}}